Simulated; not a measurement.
{"formula": "YMg3Rh4", "space_group": "P4/mmm", "property": "orbital make-up of the electronic states", "method": {"name": "r²SCAN, with Löwdin's projections of the states", "program": "our DFT code", "known_error": "In our tests on 61 crystals, our DFT code and VASP agreed within 0.05 eV on a centre and 1 point on a share nine times in ten, but another choice of orbitals often changes a share by 10 to 60% of itself, and typically moves a centre by 0.1 eV, or by 0.3 for an early metal's d and 0.7 for a metal's p."}, "notes": ["Our DFT code projects the states on free atoms' orbitals, made orthogonal by Löwdin's method, and our own script averages over energy, so counts and shares are approximate.", "A shell's centre is the mean energy of the middle 80% of its filled states, over all its element's atoms, and its marks are the means around their 10% and 90% points. Its count includes its share of the bonds, so a formally empty shell has one too.", "Energies are from the Fermi level, and states are counted down to −12 eV, or −17 for Y 4d. A shell may have gaps between its marks, so its centre is a mean and needn't be a level. Weight in a distant band can pull a mark far out, and the centre too.", "Densities of states are of both spins, and are converged to about 5%, except beside narrow peaks and in dips. Those at the Fermi level are averaged over about 0.1 eV, so beside a steep edge they take in its tail.", "The rest of the states lies in shells that aren't named, such as most elements' outer s, or in no orbital, as between the atoms. Most metals' empty p shells aren't projected on, so their neighbours' counts and shares take in part of that weight.", "The d shell of Y is wide enough to take in part of the neighbours' states, so its weight in the filled states and at the Fermi level can be too high."], "values": {"filled_shells": {"Y 4d": {"electrons_per_atom": 2.3, "centre_eV": -2.45, "lower_mark_eV": -4.0, "upper_mark_eV": -0.7}, "Rh 4d": {"electrons_per_atom": 8.7, "centre_eV": -1.87, "lower_mark_eV": -3.3, "upper_mark_eV": -0.7}}, "states_at_the_fermi_level_per_eV_per_atom": 0.47, "mean_states_per_eV_per_atom_in_ranges_from_the_fermi_level": {"−1.5 to 0 eV": 1.33, "−0.3 to 0 eV": 0.53, "0 to 0.3 eV": 0.43, "0 to 1.5 eV": 0.27}, "shares_at_the_fermi_level_percent": {"Rh 4d": 58, "Y 4d": 10, "the rest": 33}, "states_at_the_fermi_level_per_eV_per_atom_of_its_element": {"Y 4d": 0.37, "Rh 4d": 0.54}}, "structure": {"cell": {"a": 4.49, "c": 6.367}, "sites": [["Y", "1a", 0, 0, 0], ["Mg", "1b", 0, 0, 0.5], ["Mg", "1c", 0.5, 0.5, 0], ["Mg", "1d", 0.5, 0.5, 0.5], ["Rh", "4i", 0, 0.5, 0.2631]], "relaxed_in": "r²SCAN", "starting_structure": "a calculated one from the Alexandria database"}, "ground_state": {"method": "r²SCAN", "program": "our DFT code", "energy_above_hull_meV_per_atom": 6, "magnetic_order": "none"}, "notes_on_the_results": {"notes": ["Within 1.5 eV of the Fermi level the density of states, per eV and atom and averaged over about 0.1 eV, is highest (2.07) at −1.05 eV. Within 1.5 eV of the Fermi level it is lowest (0.19) at +1.15 eV."]}, "run_times": {"this_property": ["Our DFT code, r²SCAN single point with density of states (8 atoms, 384 k-points, 2,475-point k-mesh for the density of states): 24 s on 16 vCPUs (Intel Xeon)."]}}